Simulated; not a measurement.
{"material": "I4/mmm TaNi₂(001) on Pnnm CuSe₂(101)", "family": "joints between two conductors", "design": {"substrate": "CuSe2", "film": "TaNi2", "fit": 1}, "method": "One abrupt interface between two stoichiometric slabs in vacuum, at 0 K, with the film strained to the substrate. Each crystal was relaxed beforehand in r²SCAN+rVV10 in VASP. The learned potential PET-MAD ranked its faces and endings, and with D3 chose the arrangement, and but for a ferromagnet set the film's thinning and inner displacements and each slab's far face, which DFT holds as they are. r²SCAN+rVV10 in our DFT code (PAW, 480 eV, dipole correction) relaxed up to 6 Å on each side of the interface, and the same atoms of each slab alone, for up to three pairs of endings. The values are those of the pair with the highest work of separation less what its two cuts cost in the potential.", "check_against_measurements": {"summary": "The works were compared with published values for 30 pairs. The 6 pairs of solid elements, whose values rest on estimated surface energies, were 0.27 J/m² off (root mean square), but the 24 of a metal on a carbide, nitride or boride, mostly measured as liquid drops and then raised by 28% (the median by which the solid metals' calculated surface energies exceed their liquids' measured surface tensions), were 1.3 J/m² too high on average, and their differences hardly beat predicting none (1.15 against 1.26 J/m²). The work functions of 41 faces, nearly all of elements, were 0.31 eV off, and 0.11 eV too low on average. Works between other compounds, and the distance, are unchecked. About a fifth of the library was added after this comparison: most of its magnets, ordered alloys and semimetals, every crystal of over 24 atoms, and those with Pr, Nd or a noble gas.", "properties": {"work of separation": {"bar": "missed, with an error in a change of 1.18 J/m², against a bar of 0.45 and 1.44 for predicting no change", "least_change_taken_as_resolved": "1.45 J/m²"}, "contact potential": {"bar": "missed, with an error in a change of 0.41 eV, against a bar of 0.30 and 0.82 for predicting no change", "least_change_taken_as_resolved": "0.45 eV"}}}, "warnings": ["Nothing tests whether the two crystals would react, or whether this interface could be grown. Other faces, endings or oxygen contents can give very different values."], "caution": "Some of these results are doubtful; see the notes after them.", "substrate": {"formula": "CuSe2", "space_group": "Pnnm", "lattice_lengths_A": [5.006, 6.195, 3.737], "face": "(101)", "cells_in_the_ending": 1, "outer_planes_before_relaxing": "Se₂, Cu₂ at 0.6 Å, Se₂ at 1.1 Å, Se₂ at 3.0 Å", "bare_work_function_eV": 5.21}, "film": {"formula": "TaNi2", "space_group": "I4/mmm", "lattice_lengths_A": [3.135, 3.135, 7.807], "face": "(001)", "cells_in_the_ending": 1, "outer_planes_before_relaxing": "Ni, Ta at 1.3 Å, Ni at 2.6 Å", "bare_work_function_eV": 5.23}, "fit": "4 cells of TaNi₂(001) on 1 of CuSe₂(101), with [100] along [010], in 38.7 Å² and 60 atoms; the film is strained by −0.4% and −1.2% in the plane and +0.7% along its normal", "values": {"work_of_separation_J_per_m2": 3.12, "shortest_distance_across_A": 2.27, "contact_potential_eV": 0.02}, "standard_errors": {}, "definitions": {"work_of_separation_J_per_m2": "The energy to part the interface into two relaxed slabs, with the film still strained.", "shortest_distance_across_A": "The shortest distance between an atom of the substrate and one of the film.", "contact_potential_eV": "The film's work function less the substrate's, on the bare faces that join."}, "search": ["the learned potential PET-MAD, with D3's dispersion, relaxed 32 placings, and has a work of separation of 3.11 J/m² for this one", "CuSe₂ ends, before relaxing and in one cell of its face, in Se₂, Cu₂ at 0.6 Å, Se₂ at 1.1 Å, Se₂ at 3.0 Å", "TaNi₂ ends, before relaxing and in one cell of its face, in Ni, Ta at 1.3 Å, Ni at 2.6 Å"], "other_endings": [], "bonding": "shortest distance across 2.27 Å (Ni–Se, the film's atom first); contacts within 1.17 times their covalent radii and 0.7 Å of both atoms' shortest: Ni–Se 31.0 per nm² at 2.27–2.46 Å, Ta–Se 15.5 per nm² at 2.77–2.94 Å, Ni–Cu 2.6 per nm² at 2.79 Å", "structure": {"cell_A": [[6.195, 0.0, 0.0], [0.0, 6.247, 0.0], [0.0, 0.0, 35.84]], "symbols": "Se Se Cu Cu Se Se Se Se Cu Cu Se Se Se Se Cu Cu Se Se Se Se Cu Cu Se Se Ni Ta Ni Ni Ta Ni Ni Ta Ni Ni Ta Ni Ni Ta Ni Ni Ta Ni Ni Ta Ni Ni Ta Ni Ni Ta Ni Ni Ta Ni Ni Ta Ni Ni Ta Ni", "substrate_atoms": 24, "positions_from_the_learned_potential_A": [[2.35, 5.9, 6.79], [0.74, 2.77, 6.79], [0.12, 0.47, 7.56], [2.97, 3.6, 7.57], [3.84, 1.19, 7.8], [5.45, 4.31, 7.79], [2.35, 3.69, 9.93], [0.75, 0.56, 9.93], [6.15, 4.45, 10.33], [3.14, 1.33, 10.33], [3.83, 5.2, 10.95], [5.47, 2.07, 10.95], [2.33, 1.44, 12.91], [0.71, 4.59, 13.06], [6.19, 2.19, 13.41], [3.07, 5.35, 13.31], [3.84, 3.01, 13.91], [5.38, 6.12, 14.07], [1.53, 4.95, 16.64], [0.85, 2.3, 16.24], [5.96, 0.18, 16.42], [3.16, 2.49, 16.05], [3.81, 0.57, 17.37], [4.65, 3.77, 17.49], [6.17, 2.11, 29.05], [4.63, 3.67, 27.81], [6.18, 2.11, 26.44], [4.63, 3.67, 25.17], [6.18, 2.11, 23.86], [1.55, 0.57, 22.53], [6.1, 2.01, 21.22], [4.64, 3.68, 20.0], [0.2, 2.2, 18.52], [3.08, 2.11, 29.05], [1.53, 3.67, 27.81], [3.08, 2.11, 26.44], [1.53, 3.67, 25.17], [3.08, 2.11, 23.86], [4.61, 0.53, 22.57], [3.16, 2.06, 21.23], [1.5, 3.66, 20.14], [2.93, 2.35, 18.63], [6.17, 5.23, 29.05], [4.63, 0.54, 27.81], [6.18, 5.23, 26.44], [4.63, 0.55, 25.17], [6.18, 5.23, 23.86], [1.52, 3.66, 22.57], [6.14, 5.34, 21.23], [4.63, 0.54, 19.8], [0.24, 5.14, 18.59], [3.08, 5.23, 29.05], [1.53, 0.54, 27.81], [3.08, 5.23, 26.44], [1.53, 0.55, 25.17], [3.08, 5.23, 23.86], [4.66, 3.68, 22.55], [3.12, 5.29, 21.22], [1.54, 0.57, 19.91], [2.85, 5.01, 18.56]], "relaxed_positions_A": [[2.35, 5.9, 6.79], [0.74, 2.77, 6.79], [0.12, 0.47, 7.56], [2.97, 3.6, 7.57], [3.84, 1.19, 7.8], [5.45, 4.31, 7.79], [2.35, 3.69, 9.93], [0.75, 0.56, 9.93], [6.15, 4.45, 10.33], [3.14, 1.33, 10.33], [3.83, 5.2, 10.95], [5.47, 2.07, 10.95], [2.21, 1.28, 13.54], [0.66, 4.54, 12.97], [6.04, 2.1, 13.34], [3.03, 5.21, 13.28], [3.86, 3.05, 14.03], [5.4, 6.06, 14.11], [0.95, 5.78, 17.54], [0.89, 2.65, 17.44], [7.09, 0.94, 15.48], [2.78, 2.59, 16.02], [4.08, 1.08, 17.49], [4.06, 4.26, 17.45], [5.59, 2.67, 29.23], [4.04, 4.23, 27.99], [5.59, 2.68, 26.62], [4.04, 4.24, 25.35], [5.59, 2.68, 24.04], [0.94, 1.11, 22.74], [5.73, 2.65, 21.39], [4.04, 4.23, 20.35], [-0.94, 2.71, 18.83], [2.49, 2.67, 29.23], [0.94, 4.23, 27.99], [2.49, 2.68, 26.62], [0.94, 4.24, 25.35], [2.49, 2.68, 24.04], [4.04, 1.11, 22.74], [2.35, 2.65, 21.39], [0.95, 4.24, 19.91], [2.78, 2.71, 18.81], [5.59, 5.8, 29.23], [4.04, 1.11, 27.99], [5.59, 5.8, 26.62], [4.04, 1.11, 25.35], [5.59, 5.8, 24.04], [0.94, 4.24, 22.71], [5.73, 5.82, 21.39], [4.04, 1.12, 20.31], [-0.9, 5.77, 18.86], [2.49, 5.8, 29.23], [0.94, 1.11, 27.99], [2.49, 5.8, 26.62], [0.94, 1.11, 25.35], [2.49, 5.8, 24.04], [4.04, 4.24, 22.75], [2.35, 5.82, 21.38], [0.95, 1.11, 19.81], [2.82, 5.78, 18.82]], "largest_force_eV_per_A": 0.068}, "notes_on_the_results": {"known_limit": "The crystals have begun to react or mix, which the values include, where atoms have lost at least half of their shortest bonds to their own crystal and are bonded to the other: 4 Se of CuSe₂ (from Cu to Ni).", "warnings": ["The interface has rearranged, moving an atom of Se in CuSe₂ by 2.3 Å. The work includes that, and another search could end elsewhere."]}, "run_times": ["structure search with the learned potential PET-MAD and D3 (60 atoms): 119 s on 16 vCPUs (AMD EPYC).", "r²SCAN+rVV10 relaxation of a slab in our DFT code, 4 runs (24 to 60 atoms): 38 to 898 s each on 16 vCPUs (AMD EPYC, Intel Xeon).", "r²SCAN+rVV10 single point of a slab in our DFT code, 3 runs (24 to 60 atoms): 25 to 157 s each on 16 vCPUs (AMD EPYC)."]}